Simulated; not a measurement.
{"formula": "Cs2Na3H5", "space_group": "C2/m", "property": "effective masses", "method": {"name": "r²SCAN without spin–orbit coupling or phonons, as the bare bands' conductivity masses, averaged over each edge's carriers at 300 K", "program": "The DFT code and BoltzTraP2 26.3.1", "known_error": "We have no test on bands as narrow as its holes', whose masses depend strongly on the functional, and whose real carriers often hop as small polarons, while in our tests the electrons' masses of 12 semiconductors were 8% off HSE06's."}, "notes": ["A carrier's mass is the harmonic mean over directions.", "The distance to the next band is the least at one k-point, among the states within 0.1 eV of the edge.", "Coordinates of k are in the reciprocal axes of the conventional cell.", "The remaining notes are on the crystal's structure and ground state.", "The gap in r²SCAN is typically 20 to 30% too narrow, by our tests."], "structure": {"cell": {"a": 13.589, "b": 3.945, "c": 9.084, "beta": 117.83}, "sites": [["Cs", "4i", 0.1859, 0, 0.7461], ["Na", "2a", 0, 0, 0], ["Na", "4i", 0.4323, 0, 0.6797], ["H", "2d", 0, 0.5, 0.5], ["H", "4i", 0.1388, 0, 0.2983], ["H", "4i", 0.4105, 0, 0.0732]], "relaxed_in": "r²SCAN", "starting_structure": "a calculated one from the Alexandria database"}, "values": {"electron_mass_mₑ": 0.58, "electron_masses_by_direction_mₑ": {"along b": 0.5, "at 4° from the normal to the ab plane": 0.55, "at 4° from a": 0.73}, "electron_density_of_states_mass_mₑ": 0.92, "effective_density_of_conduction_states_at_300_K_per_cm3": 2.2e+19, "conduction_bottom_at": "near k = (1, 0.42, −0.5)", "distance_to_the_next_conduction_band_eV": 0.4, "hole_mass_mₑ": 4.1, "hole_masses_by_direction_mₑ": {"along b": 3.1, "at 4° from c": 3.3, "at 4° from the normal to the bc plane": 9.2}, "hole_density_of_states_mass_mₑ": 5.5, "effective_density_of_valence_states_at_300_K_per_cm3": 3.2e+20, "valence_top_at": "near k = (1, 0.42, −0.5)", "distance_to_the_next_valence_band_eV": 0.18}, "ground_state": {"method": "r²SCAN", "program": "dft", "energy_above_hull_meV_per_atom": 32, "magnetic_order": "none"}, "run_times": {"this_property": ["r²SCAN single point with band energies, 2 runs (10 atoms, 48 k-points): 9 s (bands at 1 k-point) and 15 s (bands at 69 k-points) on 4 vCPUs (Intel Xeon).", "r²SCAN single point with band energies, 4 runs (10 atoms, 48 k-points): from 9 s (bands at 261 k-points) to 13 s (bands at 274 k-points) on 16 vCPUs (Intel Xeon), summing to 42 s.", "BoltzTraP2, band interpolation and Boltzmann transport (10 atoms, 5 bands, 580 irreducible k-points): 6 s on 4 vCPUs (AMD EPYC).", "Together these used 13 vCPU-minutes."]}}